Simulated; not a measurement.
{"formula": "Ba3O2(AsO4)", "space_group": "Cmc2_1", "property": "electric field gradients and quadrupole couplings", "method": {"name": "r²SCAN", "program": "dft", "known_error": "In our tests on 74 crystals, none a known magnet or with a U, 83 quadrupole couplings lay typically 10% from the measured ones, but small ones can be far off, and in four salts with nearly degenerate d orbitals Fe's Mössbauer splittings were mostly 1.6 to 3 times too large."}, "notes": ["The gradients are for atoms at rest. Vzz is the tensor's principal value of largest size. A coupling is the size of eQVzz/h, for the isotope's tabulated quadrupole moment Q (Stone, IAEA, INDC(NDS)-0833, 2021). A site's number counts its element's sites in the structure's order.", "The remaining notes are on the crystal's structure and ground state.", "Where the moments lie on non-metals, the gap in r²SCAN can be far narrower than a hybrid functional's.", "r²SCAN can choose the wrong magnetic order, or give one to a crystal that really has none."], "caution": "The crystal's structure or ground state is in some doubt; see the notes after the results.", "values": {"sites": {"Ba1": {"Vzz_1e21_V_per_m2": -5.62, "asymmetry": 0.21, "isotope": "137Ba", "quadrupole_coupling_size_MHz": 32.1, "highest_NQR_line_MHz": 16.2}, "Ba2": {"Vzz_1e21_V_per_m2": -16.9, "asymmetry": 0.53, "isotope": "137Ba", "quadrupole_coupling_size_MHz": 96.5, "highest_NQR_line_MHz": 50.4}, "As": {"Vzz_1e21_V_per_m2": -1.17, "asymmetry": 0.62, "isotope": "75As", "quadrupole_coupling_size_MHz": 8.82, "highest_NQR_line_MHz": 4.69}, "O1": {"Vzz_1e21_V_per_m2": 12.5, "asymmetry": 0.02, "isotope": "17O", "quadrupole_coupling_size_MHz": 7.75, "highest_NQR_line_MHz": 2.33}, "O2": {"Vzz_1e21_V_per_m2": 12.3, "asymmetry": 0.02, "isotope": "17O", "quadrupole_coupling_size_MHz": 7.59, "highest_NQR_line_MHz": 2.28}, "O3": {"Vzz_1e21_V_per_m2": 12.0, "asymmetry": 0.05, "isotope": "17O", "quadrupole_coupling_size_MHz": 7.42, "highest_NQR_line_MHz": 2.23}, "O4": {"Vzz_1e21_V_per_m2": 14.0, "asymmetry": 0.04, "isotope": "17O", "quadrupole_coupling_size_MHz": 8.68, "highest_NQR_line_MHz": 2.6}}}, "structure": {"cell": {"a": 10.492, "b": 13.189, "c": 5.725}, "sites": [["Ba", "4a", 0, 0.1066, 0], ["Ba", "8b", 0.1949, 0.3903, 0.0291], ["As", "4a", 0, 0.3055, 0.5676], ["O", "4a", 0, 0.2949, 0.2725], ["O", "4a", 0, 0.4283, 0.6595], ["O", "8b", 0.131, 0.248, 0.6826], ["O", "8b", 0.161, 0.0073, 0.2672]], "relaxed_in": "r²SCAN", "starting_structure": "a calculated one from the Alexandria database"}, "ground_state": {"method": "r²SCAN", "program": "dft", "energy_above_hull_meV_per_atom": 103, "magnetic_order": "ferromagnetic", "kind_of_order_is_decided_in_this_method": false}, "notes_on_the_results": {"notes": ["By Löwdin's projections, As's p orbital along the axis of Vzz holds 0.68 electrons, and the two across it 0.68 each on average. These counts move charge from anions to cations, so they compare only between sites with like neighbours, and to about 0.03 electron. In our tests an imbalance of under 0.2 electron followed the gradient poorly.", "The gradients are those of the magnetic state, whose order, uneven filling of the orbitals or slight distortion can give a site a gradient or an asymmetry that the structure's symmetry forbids. Where it makes a site's atoms differ, the largest is given. Vzz runs from −1.17 to −1.07 at As, from −5.62 to −3.61 at Ba1, from −16.9 to −10.0 at Ba2 and from +13.1 to +14.0 at O4. An NQR line leaves out the hyperfine field of that order, which would split it.", "The remaining notes are on the crystal's structure and ground state.", "The magnetic order is undecided, since the lowest states are too close to rank with confidence.", "A distortion to a lower symmetry strains the crystal by up to 0.4% and shifts atoms by up to 0.10 Å, which is averaged out in the structure that is given."]}, "run_times": {"this_property": ["r²SCAN single point with electric field gradients (40 atoms, 64 k-points, spin-polarised): 3.8 min on 16 vCPUs (AMD EPYC).", "r²SCAN single point (40 atoms, 64 k-points, spin-polarised): 5.5 min on 16 vCPUs (AMD EPYC).", "Together these used 2.5 vCPU-hours."]}}